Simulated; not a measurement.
{"formula": "BaEuCl2F2", "space_group": "P4mm", "property": "relaxed structure and formation energy", "method": {"name": "r²SCAN", "program": "dft", "known_error": "On oxides and halides in our tests, it missed measured formation enthalpies by 0.07 eV per atom and volumes by 1% on average. Its competing phases and elements may have used any of our builds. Put on one zero, their energies agreed within 0.13 meV per atom in nine of ten, but about one magnetic run in fifty ended in another state."}, "notes": ["A learned potential took the relaxation's first steps, and DFT finished it. No distortion of lower symmetry was looked for, except any that an order of spins or orbitals brings, so the crystal may be unstable against one.", "The hull is built from a list of measured and predicted phases of these elements, in the same method. Most of those were relaxed by a learned potential and then loosely by DFT, which in a few left the potential's cell as it was.", "A label such as Cl1 counts that element's sites, in the structure's order.", "Our list of phases has no other structure of this formula, so none was compared.", "r²SCAN can make the volume of a compound of divalent Eu 5% too small.", "r²SCAN can choose the wrong magnetic order, or give one to a crystal that really has none."], "caution": "Some of these results are doubtful; see the notes after them.", "values": {"formation_energy_eV_per_atom": -3.551, "energy_above_hull_meV_per_atom": 18, "cohesive_energy_eV_per_atom": 4.98, "band_gap_eV": 1.07, "gap_is_direct": false, "least_direct_gap_eV": 1.12, "density_g_per_cm3": 5.14, "volume_Å3_per_atom": 21.42, "magnetic_order": "ferromagnetic", "kind_of_order_is_decided_in_this_method": false, "net_moment_μB_per_formula_unit": 7.0, "dimensions_of_bonding": 3, "is_polar": true, "nearest_neighbours_Å": {"Eu–F": 2.53, "Ba–F": 2.63, "Eu–Cl": 3.07}, "neighbours": {"Ba": "4 F at 2.63 Å and 5 Cl at 3.21 Å [1 more Cl at 3.91 Å]", "Eu": "4 F at 2.53 Å and 5 Cl (1 at 3.07 and 4 at 3.17 Å)", "Cl1": "4 Eu at 3.17 Å and 1 Ba at 3.21 Å", "Cl2": "1 Eu at 3.07 Å and 4 Ba at 3.21 Å", "F": "2 Eu at 2.53 Å and 2 Ba at 2.63 Å"}, "lowest_mixture_of_other_formulas": [{"formula": "BaClF", "space_group": "P4/nmm", "share_of_atoms": 0.5, "formation_energy_eV_per_atom": -3.637, "structure_is_from": "the Materials Project"}, {"formula": "EuClF", "space_group": "P4/nmm", "share_of_atoms": 0.5, "formation_energy_eV_per_atom": -3.501, "structure_is_from": "the Materials Project"}], "energy_above_that_mixture_meV_per_atom": 18}, "structure": {"cell": {"a": 4.249, "c": 7.12}, "sites": [["Ba", "1a", 0, 0, 0], ["Eu", "1b", 0.5, 0.5, 0.4091], ["Cl", "1a", 0, 0, 0.5498], ["Cl", "1b", 0.5, 0.5, 0.8401], ["F", "2c", 0.5, 0, 0.2173]], "relaxed_in": "r²SCAN", "before_relaxation": {"source": "a calculated one from the Open Quantum Materials Database", "space_group": "P4mm", "cell": {"a": 4.131, "c": 7.008}, "sites": [["Ba", "1a", 0, 0, 0], ["Eu", "1b", 0.5, 0.5, 0.4097], ["Cl", "1a", 0, 0, 0.5564], ["Cl", "1b", 0.5, 0.5, 0.8379], ["F", "2c", 0.5, 0, 0.2313]]}}, "notes_on_the_results": {"notes": ["Through its 5 Cl and 4 F, Ba shares faces with 4 Ba, edges with 8 Eu, and corners with 4 Ba. Through its 5 Cl and 4 F, Eu shares faces with 4 Eu, edges with 8 Ba, and corners with 4 Eu.", "The formation energy is relative to bcc Ba, distorted bcc Eu (antiferromagnetic in r²SCAN), Cl₂ molecules and F₂ molecules.", "The magnetic order is undecided, since the lowest states are too close to rank with confidence.", "The band gap is indirect, from A to Γ. Both edges of the gap belong to the majority spin. The least direct gap within one spin lies at Γ. r²SCAN puts europium's filled 4f states too high, so the real gap may be much wider than r²SCAN's."]}, "run_times": {"relaxation_and_ground_state": ["The learned potential PET-OMat, first guess at the structure, which DFT may not use (6 atoms): 8 s on 4 vCPUs (AMD EPYC).", "r²SCAN single point, 10 runs (spin-polarised): from 12 s (12 atoms, 32 k-points, light settings) to 51 s (12 atoms, 144 k-points) on 4 vCPUs (Intel Xeon), summing to 3.6 min.", "r²SCAN relaxation (6 atoms, 64 k-points, spin-polarised, 5 steps): 28 s on 4 vCPUs (Intel Xeon).", "r²SCAN single point with band energies, 2 runs (6 atoms, 288 k-points, spin-polarised): 30 s (bands at 15 k-points) and 41 s (bands at 63 k-points) on 4 vCPUs (Intel Xeon).", "Together these used 22 vCPU-minutes."]}}